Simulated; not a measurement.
{"formula": "Sc4HfNi5", "space_group": "P4/mmm", "property": "plasma frequency and Fermi velocity", "method": {"name": "r²SCAN", "program": "The DFT code and BoltzTraP2 26.3.1", "known_error": "In our tests on 28 metals, its plasma frequencies missed the measured ones by 13% in the median and were mostly too high, most of all in the magnets Fe and FeSn, at 1.7 and 2.6 times the measured."}, "notes": ["BoltzTraP2 interpolated the bands from 330 irreducible k-points. The sums over the Fermi surface are at 300 K, without spin–orbit coupling. The plasma frequency is Drude's, unscreened. All electrons are taken to have one mean free path λ, which isn't calculated. Correlations that make electrons heavier are left out."], "values": {"plasma_frequency_eV": 5.43, "rms_fermi_velocity_1e5_m_per_s": 5.11, "resistivity_times_mean_free_path_1e-16_ohm_m2": 8.84, "lowest_plasma_frequency_eV": 5.05, "highest_plasma_frequency_eV": 5.6, "resistivity_times_mean_free_path_along_best_axis_1e-16_ohm_m2": 8.1, "resistivity_times_mean_free_path_along_worst_axis_1e-16_ohm_m2": 10.8}, "structure": {"cell": {"a": 3.153, "c": 15.787}, "sites": [["Sc", "2g", 0, 0, 0.2026], ["Sc", "2g", 0, 0, 0.4006], ["Hf", "1a", 0, 0, 0], ["Ni", "1d", 0.5, 0.5, 0.5], ["Ni", "2h", 0.5, 0.5, 0.0936], ["Ni", "2h", 0.5, 0.5, 0.3007]], "relaxed_in": "r²SCAN", "starting_structure": "a calculated one from the Alexandria database"}, "ground_state": {"method": "r²SCAN", "program": "dft", "energy_above_hull_meV_per_atom": 16, "magnetic_order": "none"}, "notes_on_the_results": {"notes": ["The plasma frequency is 5.60 eV in the ab plane and 5.05 along c, with a root mean square of 5.43. On their own k-mesh, these sums have 0.68 states per eV and atom at the Fermi level.", "The resistivity times λ is 8.10 × 10⁻¹⁶ Ω m² in the ab plane and 10.8 along c, with a harmonic mean of 8.84."]}, "run_times": {"this_property": ["r²SCAN single point with band energies (10 atoms, 324 k-points, bands at 63 k-points): 24 s on 4 vCPUs (Intel Xeon).", "r²SCAN single point with band energies, 4 runs (10 atoms, 324 k-points): from 7 s (bands at 144 k-points) to 17 s (bands at 320 k-points) on 16 vCPUs (AMD EPYC), summing to 47 s.", "BoltzTraP2, band interpolation and Boltzmann transport, 3 runs (10 atoms, 10 bands): from 6 s (144 irreducible k-points) to 7 s (330 irreducible k-points) on 4 vCPUs (Intel Xeon), summing to 20 s.", "Together these used 15 vCPU-minutes."]}}